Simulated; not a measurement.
{"formula": "Mo2Se3S", "space_group": "P3m1", "property": "vacancy", "of": {"defect": "Se vacancy", "site": ["Se", "1a", 0, 0, 0.6193], "charge": 0}, "method": {"name": "r²SCAN+rVV10 supercell, relaxed in a fixed cell", "program": "dft", "known_error": "In 25 pure metals the vacancy's energy was 0.3 eV from the measured one on average and up to 1.1 eV off, and five vacancies other than O's in compounds with a gap were 0.2 to 1.1 eV too low; no alloy or metallic compound was checked, and of magnetic compounds only two oxides, whose O vacancies were 0.3 and 0.9 eV too high."}, "notes": ["It is in a supercell of 72 atoms that repeats every 11.3 Å.", "In the compound the chemical potential of Se is at most its element's, and wherever it is lower, the vacancy costs less by as much.", "Only the neutral defect was calculated, though in a crystal with a gap a charged one may cost less.", "An element's sites are numbered in the order in which the structure lists them."], "caution": "The crystal's structure or ground state is in some doubt; see the notes after the results.", "values": {"formation_energy_with_its_atom_put_in_its_element_eV": 2.85, "the_same_with_no_atom_moved_eV": 3.12, "element_as": "trigonal Se (space group P3_121)", "change_of_net_moment_muB": 0.0}, "structure": {"cell": {"a": 3.271, "c": 12.923}, "sites": [["Mo", "1a", 0, 0, 0], ["Mo", "1b", "1/3", "2/3", 0.4902], ["Se", "1a", 0, 0, 0.361], ["Se", "1a", 0, 0, 0.6193], ["Se", "1b", "1/3", "2/3", 0.8699], ["S", "1b", "1/3", "2/3", 0.117]], "relaxed_in": "r²SCAN+rVV10", "starting_structure": "a calculated one from the Open Quantum Materials Database"}, "ground_state": {"method": "r²SCAN+rVV10", "program": "dft", "energy_above_hull_meV_per_atom": 7, "magnetic_order": "none"}, "notes_on_the_results": {"notes": ["Of the sites that DFT relaxed, the cheapest is Se2.", "Relaxing moves the nearest atoms: 3 Mo by 0.04 Å inwards on average.", "The crystal's gap in r²SCAN+rVV10 is 0.85 eV, and the vacancy leaves no level deep in it, and no free electrons or holes. Its filled levels lie in the valence band or near it, so any electrons that it frees lie that low, which doesn't rule out a deep donor.", "A learned potential (PET-OMat) gave DFT its first guesses, and found no other low minimum by pushing the atoms around this vacancy. Also relaxed: Se1, 0.02 eV higher (its largest move is Mo's 0.10 Å); Se3, 0.10 eV higher (its largest move is Se's 0.09 Å).", "The remaining notes are on the crystal's structure and ground state.", "At its size, the gap in r²SCAN+rVV10 is typically 20 to 40% too narrow, by our tests, and can be under half the real one."]}, "run_times": {"this_property": ["The learned potential PET-OMat, relaxations of a supercell with a vacancy (71 atoms, 3 defect positions): 55 s on 16 vCPUs (Intel Xeon).", "r²SCAN+rVV10 relaxation in a fixed cell, 4 runs (2×2×2 k-mesh): from 38 s (72 atoms, 4 steps) to 60 s (71 atoms, 7 steps) on 16 vCPUs (AMD EPYC), summing to 3.0 min.", "r²SCAN+rVV10 single point, 12 runs (71 atoms): from 22 s (2×2×2 k-mesh) to 75 s (48 k-points) on 16 vCPUs (AMD EPYC), summing to 9.4 min.", "r²SCAN+rVV10 single point, 2 runs (6 atoms): 8 s (96 k-points) and 18 s (576 k-points) on 4 vCPUs (AMD EPYC).", "Together these used 3.6 vCPU-hours.", "Its runs, timed or not, include those on the perfect crystal, but not any shared ones behind its element's energy."]}}